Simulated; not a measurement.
{"formula": "YbTe", "space_group": "Fm-3m", "property": "relaxed structure and ground state", "method": {"name": "PBEsol", "program": "VASP 6.6.1", "in_general": "The crystal is relaxed with density functional theory in VASP, a plane-wave PAW code, using PBEsol, a GGA functional, with spin. DFT starts from a learned potential's guess (PET-MAD or PET-OMat) where that lies near the starting structure, and from the starting structure too where the guess goes far. A few collinear magnetic orders are tried wherever a moment survives, and the relaxation keeps the starting symmetry unless such an order lowers it. All this is at 0 K, for perfectly ordered crystals, without zero-point energy, spin–orbit coupling, a Hubbard U or long-range dispersion forces. VASP gives the energies, forces and stresses, and our own optimiser moves the atoms and the cell, with the stress corrected for the finite cutoff."}, "caution": "Some of these results are doubtful; see the notes after them.", "values": {"volume_Å3_per_atom": 29.06, "density_g_per_cm3": 8.59, "formation_energy_eV_per_atom": -1.544, "band_gap_eV": 0.0, "magnetic_order": "none"}, "structure": {"cell": {"a": 6.149}, "sites": [["Yb", "4a", 0, 0, 0], ["Te", "4b", 0.5, 0.5, 0.5]], "relaxed_in": "PBEsol", "starting_structure": "a measured one from the Crystallography Open Database", "before_relaxation": {"space_group": "Fm-3m", "cell": {"a": 6.366}, "sites": [["Yb", "4a", 0, 0, 0], ["Te", "4b", 0.5, 0.5, 0.5]]}}, "measured": ["Measured at an unlisted temperature: a = 6.366 Å (Colloques Internationaux du Centre National de la Recherche Scientifique 157, 397, 1967; COD 1540129). The relaxed volume is 9.9% smaller."], "notes_on_the_results": {"notes": ["Relaxed YbTe: space group Fm-3m, 2 atoms in the primitive cell, 29.06 Å³ per atom, 8.59 g/cm³", "Neighbours: Yb has 6 Te at 3.07 Å [YbTe₆ octahedron]. Te has 6 Yb at 3.07 Å.", "Formation energy: −1.544 eV per atom, from fcc Yb (space group Fm-3m) and trigonal Te (space group P3_121).", "Magnetism: no moments. No lower state came from starting with parallel spins.", "Band gap (PBEsol): none, as the valence and conduction bands overlap, by at least 0.22 eV. The density of states at the Fermi level, averaged over about 0.1 eV, is 0.53 per eV per atom. But PBEsol puts ytterbium's filled 4f states too high, which often closes a gap. The electrons here nearly fill whole bands, so the real crystal may well be a semiconductor."], "on_the_method": {"caveats": ["The density of states at the Fermi level, averaged over about 0.1 eV, is 0.53 per eV per atom. But PBEsol puts ytterbium's filled 4f states too high, which often closes a gap."]}}, "run_times": {"this_calculation": ["VASP, PBEsol single point, 3 runs (2 atoms, light settings): from 8 s (4×4×4 k-mesh, spin-polarised) to 18 s (9×9×9 k-mesh, spin-polarised) on 16 vCPUs, summing to 35 s.", "The learned potential PET-OMat, finite-difference Hessian to precondition DFT's relaxation, 2 runs (2 atoms): 7 to 8 s each on 4 vCPUs (AMD EPYC).", "VASP, PBEsol relaxation, 2 runs (2 atoms): 36 s (12×12×12 k-mesh, 3 steps) and 52 s (9×9×9 k-mesh, 4 steps) on 16 vCPUs.", "VASP, PBEsol single point with band energies (2 atoms, 9×9×9 k-mesh, bands at 72 k-points): 14 s on 16 vCPUs (AMD EPYC).", "Together these used 38 vCPU-minutes."]}}